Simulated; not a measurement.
{"property": "binding of a point defect to a dislocation", "host": "Ge", "host_structure": "diamond-cubic", "dislocation": "perfect screw dislocation", "burgers_vector": "1/2⟨110⟩, 4.02 Å long", "line": "⟨110⟩", "form": "glide set, reconstructed with a double period, which in r²SCAN lies 0.06 eV/Å above the lowest form found", "defect": "interstitial Ge", "series": ["Interstitials at the perfect screw dislocation (glide set) in Ge, by defect", "Interstitial Ge at the dislocations of Ge, by dislocation", "Interstitial Ge at the perfect screw dislocation (glide set) in diamond-cubic elements, by host"], "definition": "The defect's energy in the perfect crystal less that at its best place found at the core, each over the same cell without it, so that a positive value means attraction. The defect is defined by the atoms added and removed, and may take any shape. The main value has the Fermi level 48% of the way up each method's own gap, which is about as near to the middle as the clean cores stay neutral in HSE06, and on each side the charge that HSE06 makes stable there, among those found. The cores' own bands keep their filling.", "cell": "A periodic cell of 576 atoms, 16.1 Å long along the line, has two straight dislocations of opposite sign. Each lies 20 Å from the nearest other, and the cell was strained to cancel its mean stress, except along the line. They were begun undissociated, and the cell is too small for widely split partials. One dislocation takes the defect.", "method": "Plane-wave PAW DFT in our DFT code, at 0 K, with no vibrations or spin–orbit coupling. Every run has a cutoff of 330 eV (the middle of its fade, and below the program's default for many elements), with our DFT code's larger frozen core for Ge, and Gaussian smearing of 0.01 eV. r²SCAN relaxed the structures, at its own lattice. The values in HSE06 and a dielectric-dependent r²SCAN hybrid (5.6% exact exchange, which is 1/ε∞ in r²SCAN) are single points on those. Each supercell's energy follows our DFT code's search for lower electronic states, magnetic ones included. The reference is a perfect supercell of 576 atoms with the same length along the line. Forces are under 0.02 eV/Å, at the k-point (¼, ¼, ¼). Charged cells have Kumagai and Oba's correction, with r²SCAN's static permittivity (a mean of 17.7), and the two cells are aligned by the potential at the atoms farthest from the cores. A charge counts only where our own test finds its carriers bound to the defect, and not spread through the cell or along a core. A carrier that only a hybrid's own relaxation would trap is missed.", "search": "At the core the learned potential PET-MAD made 96 relaxations, from unlike hollows and other places and from random leaps. At each charge of the main search another learned potential relaxed 76 starts. DFT relaxed 9 structures: the lowest of those, and at other charges its own lowest. The perfect crystal was searched likewise, with 5 in DFT.", "known_errors": "This kind of calculation missed its small check against measurements. In Si, r²SCAN binds neutral O 44% and neutral B 90% more strongly than measured, and neutral Au 53% more weakly, though measurements average over sites. A weaker check of sites, mostly against images of nitride alloys, passed with 9 of 10: in eight cases in GaN, AlN and diamond (four from one experiment) r²SCAN puts the solute on the observed side of the core, as its size alone would, and in GaN it picks the dislocation that gathers more Al, but not the one that gathers more Mg. Binding energies in other hosts, and the charge levels, are unchecked. In 15 repeats, a cell with 1.8 times the atoms changed r²SCAN's binding by 0.025 eV (3%) on average, and by up to 0.08 eV (20%) for a charged dopant in GaAs. In 5, a longer line changed it by 0.016 eV (1%) on average. In 29 random cases, two searches from different seeds, one twice as wide and neither with exchanges of atoms, gave main values within 0.05 eV in 25. For a vacancy and an interstitial in SiC they differed by 0.6 and 0.7 eV (19 and 66%). In 6 cases the energy at some charge differed by over 0.1 eV, so the other charges and the levels are less sure. On 67 bindings in 14 semiconductors, r²SCAN in VASP differed by 0.024 eV (2%) on average, and at most by 0.18 eV (43%), for Cu in InP. That leaves out five in which VASP ended in another spin state, and those in which it gave no value. In 58 tests of r²SCAN, PBEsol and RPBE on small cells, these settings gave forces within 0.5% of those at 600 eV with the default cores.", "doubts": ["Some of these results are doubtful; see the notes after them."], "charge": {"at_the_core": 0, "in_the_perfect_crystal": 0}, "binding_energy_eV": {"r²SCAN": 2.56, "HSE06": 2.49, "dielectric-dependent r²SCAN hybrid": 2.61}, "agreement": "All find attraction. They span 0.12 eV, or 5% of their mean size.", "by_charge": {"+2": {"r²SCAN at the core": "not calculated", "r²SCAN in the perfect crystal": "a central Ge with 10 Ge at 2.60–2.93 Å, 0.0 μB"}, "0": {"r²SCAN at the core": "a central Ge with 3 Ge at 2.42–2.80 Å, 0.0 μB", "r²SCAN in the perfect crystal": "4 Ge at 1.25–2.30 Å from the defect's middle, 0.0 μB", "binding_eV": {"r²SCAN": 2.56, "HSE06": 2.49}}, "−1": {"r²SCAN at the core": "a central Ge with 4 Ge at 2.44–2.89 Å, 1.0 μB, but not stable while the clean core is neutral, so the core itself may hold these carriers", "r²SCAN in the perfect crystal": "not calculated"}, "−2": {"r²SCAN at the core": "a central Ge with 4 Ge at 2.44–2.68 Å, 0.0 μB, but not stable while the clean core is neutral, so the core itself may hold these carriers", "r²SCAN in the perfect crystal": "not calculated"}}, "charge_levels": {"about": "Transitions between the charges that count, in eV above the perfect crystal's valence edge, so with no shallow, hydrogen-like ones. HSE06 has only the charges that r²SCAN makes stable in or near its gap, at the core or in the crystal. The core's are given only within the window in which the clean core stays neutral, as judged by the clean array's bands and by opening a bond to trap two carriers.", "r²SCAN": {"crystal's_gap": 0.34, "in_the_perfect_crystal": {"+2/0": 0.17}, "window": [0.05, 0.15], "at_the_core": "none found", "binding_eV_with_the_Fermi_level_at_the_window's_ends": [2.33, 2.53]}, "HSE06": {"crystal's_gap": 0.77, "in_the_perfect_crystal": {"+2/0": 0.34}, "window": [0.17, 0.42], "at_the_core": "none found", "binding_eV_with_the_Fermi_level_at_the_window's_ends": [2.16, 2.49]}}, "by_place": {"about": "r²SCAN's binding at each unlike place that it relaxed, with the charge 0 there and in the perfect crystal.", "columns": ["x from the core's middle (Å)", "y", "the clean site's volume (% over the crystal's)", "nearest atoms", "binding (eV)"], "rows": [[0.6, 0.6, 4.4, "a central Ge with 3 Ge at 2.42–2.80 Å", 2.56], [-0.7, 0.2, 4.4, "a central Ge with 4 Ge at 2.46–3.01 Å", 2.34]]}, "structures_in_r²SCAN": {"about": "Of the main states. Atoms are given in Å from the middle of the defect, with z along the line, and at the core y normal to {111}. The crystal's nearest neighbours are 2.46 Å apart. An interstitial's clean site is the six nearest atoms of the clean cell.", "clean_core": {"period_ang": 8.03, "in_8.03_ang_of_line": {"rings_of_3_4_5_or_7_atoms": {"5": 4, "7": 8}, "atoms_without_their_four_usual_neighbours": {}}, "shortest_and_longest_bonds_ang": {"Ge–Ge": [2.4, 2.64]}, "least_and_greatest_bond_angle_deg": [92, 126]}, "at_the_core": {"ang_from_the_core's_middle": 0.8, "clean_site's_Voronoi_volume_percent_over_the_crystal's": 4.4, "electron's_potential_energy_at_the_clean_site_over_the_far_atoms'_eV": 0.01, "nearest_atoms": "a central Ge with 3 Ge at 2.42–2.80 Å", "host_atoms_that_moved_over_0.3_bonds": 0, "moment_added_to_the_cell_muB": 0.0, "atoms": ["Ge 0.00 0.00 0.00", "Ge -1.50 0.12 -1.89", "Ge -1.47 -0.06 1.92", "Ge 2.23 -0.25 -1.67", "Ge -1.28 2.40 1.65", "Ge 0.18 -1.16 -3.02", "Ge 2.26 2.21 -1.04", "Ge 0.27 -1.13 3.14", "Ge 1.07 3.08 1.10", "Ge 2.43 -0.18 2.50", "Ge 3.50 -1.01 0.34", "Ge -1.31 2.47 -2.41", "Ge 0.14 -3.36 1.88", "Ge -3.64 -0.94 -1.59", "Ge -2.47 3.24 -0.31", "Ge 0.12 -3.52 -2.40", "Ge 1.27 -4.14 -0.21", "Ge 1.06 3.11 -2.91", "Ge 2.27 2.25 3.02"]}, "in_the_perfect_crystal": {"nearest_atoms": "4 Ge at 1.25–2.30 Å from the defect's middle", "host_atoms_that_moved_over_0.3_bonds": 1, "moment_added_to_the_cell_muB": 0.0, "relaxation_volume_from_the_cell's_pressure_ang3": 23.7, "atoms": ["Ge -0.72 -1.02 0.00", "Ge 0.76 1.08 0.00", "Ge 0.64 -0.40 -2.17", "Ge 0.64 -0.40 2.17", "Ge -3.07 -0.37 0.00", "Ge -0.62 3.09 0.00", "Ge 0.53 -2.87 -2.03", "Ge 0.53 -2.87 2.03", "Ge 2.93 0.53 -2.03", "Ge 2.93 0.53 2.03", "Ge 1.71 -3.63 0.00", "Ge 4.04 -0.34 0.00", "Ge -0.65 0.51 4.05", "Ge -0.65 0.52 -4.05", "Ge -3.09 -2.86 0.00", "Ge 1.71 3.93 0.00"]}}, "notes_on_the_results": {"doubts": ["In r²SCAN the clean cell would itself take up charge at that Fermi level, so the neutral line isn't the true reference there.", "Our DFT code warned of gap_may_close in HSE06 and the dielectric-dependent r²SCAN hybrid."]}, "run_times": ["r²SCAN relaxation of the host alone in the dipole's cell, with a search for lower electronic states, in our DFT code (576 atoms): 391 s on 32 vCPUs (AMD EPYC).", "a search of a defect's sites and shapes, with the learned potential PET-MAD, 2 runs (576 atoms): 370 to 459 s each on 16 vCPUs (AMD EPYC).", "r²SCAN relaxation of the defect in the dipole's cell, with a search for lower electronic states, in our DFT code, 9 runs (577 atoms): 31 to 51 s each on one H100.", "relaxations with a learned potential, and not DFT, 7 runs (577 atoms): 4 to 21 s each on one shared H100.", "HSE06 single point of the defect in the dipole's cell, with a search for lower electronic states, in our DFT code, 3 runs (577 atoms): 50 to 54 s each on one H100.", "HSE06 single point of the host alone in the dipole's cell, with a search for lower electronic states, in our DFT code (576 atoms): 47 s on one H200.", "r²SCAN relaxation of carriers that the clean core traps, in the dipole's cell, with a search for lower electronic states, in our DFT code, 2 runs (576 atoms): 489 to 642 s each on 32 vCPUs (AMD EPYC).", "dielectric-dependent r²SCAN hybrid single point of the defect in the dipole's cell, with a search for lower electronic states, in our DFT code (577 atoms): 64 s on one H100.", "dielectric-dependent r²SCAN hybrid single point of the host alone in the dipole's cell, with a search for lower electronic states, in our DFT code (576 atoms): 63 s on one H100.", "r²SCAN relaxation of the host alone in the perfect supercell, with a search for lower electronic states, in our DFT code (576 atoms): 359 s on 32 vCPUs (AMD EPYC).", "r²SCAN relaxation of the defect in the perfect supercell, with a search for lower electronic states, in our DFT code, 5 runs (577 atoms): 499 to 752 s each on 32 vCPUs (AMD EPYC, Intel Xeon).", "HSE06 single point of the defect in the perfect supercell, with a search for lower electronic states, in our DFT code (577 atoms): 49 s on one H200.", "HSE06 single point of the host alone in the perfect supercell, with a search for lower electronic states, in our DFT code (576 atoms): 46 s on one H200.", "HSE06 single point of the defect in the perfect supercell, with a search for lower electronic states, in our DFT code (577 atoms): 48 s on one H100.", "dielectric-dependent r²SCAN hybrid single point of the defect in the perfect supercell, with a search for lower electronic states, in our DFT code (577 atoms): 61 s on one H100.", "dielectric-dependent r²SCAN hybrid single point of the host alone in the perfect supercell, with a search for lower electronic states, in our DFT code (576 atoms): 62 s on one H200."]}